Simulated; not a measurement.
{"formula": "Pd5GaSi", "space_group": "P4/mmm", "property": "orbital make-up of the electronic states", "method": {"name": "r²SCAN, with Löwdin's projections of the states", "program": "our DFT code", "known_error": "In our tests on 61 crystals, our DFT code and VASP agreed within 0.05 eV on a centre and 1 point on a share nine times in ten, but another choice of orbitals often changes a share by 10 to 60% of itself, and typically moves a centre by 0.1 eV, or by 0.3 for an early metal's d and 0.7 for a metal's p."}, "notes": ["Our DFT code projects the states on free atoms' orbitals, made orthogonal by Löwdin's method, and our own script averages over energy, so counts and shares are approximate.", "A shell's centre is the mean energy of the middle 80% of its filled states, over all its element's atoms, and its marks are the means around their 10% and 90% points. Its count includes its share of the bonds, so a formally empty shell has one too.", "Energies are from the Fermi level, and states are counted down to −12 eV, or −17 for Ga 4s, Ga 4p and Si 3p. A shell may have gaps between its marks, so its centre is a mean and needn't be a level. Weight in a distant band can pull a mark far out, and the centre too.", "Densities of states are of both spins, and are converged to about 5%, except beside narrow peaks and in dips. Those at the Fermi level are averaged over about 0.1 eV, so beside a steep edge they take in its tail.", "The rest of the states lies in shells that aren't named, such as most elements' outer s, or in no orbital, as between the atoms. Most metals' empty p shells aren't projected on, so their neighbours' counts and shares take in part of that weight."], "values": {"filled_shells": {"Pd 4d": {"electrons_per_atom": 9.3, "centre_eV": -2.88, "lower_mark_eV": -5.0, "upper_mark_eV": -1.0}, "Ga 4s": {"electrons_per_atom": 1.2, "centre_eV": -6.5, "lower_mark_eV": -8.1, "upper_mark_eV": -0.8}, "Ga 4p": {"electrons_per_atom": 2.0, "centre_eV": -3.64, "lower_mark_eV": -5.7, "upper_mark_eV": -0.9}, "Si 3p": {"electrons_per_atom": 2.7, "centre_eV": -4.06, "lower_mark_eV": -5.9, "upper_mark_eV": -0.6}}, "states_at_the_fermi_level_per_eV_per_atom": 0.29, "mean_states_per_eV_per_atom_in_ranges_from_the_fermi_level": {"−1.5 to 0 eV": 0.96, "−0.3 to 0 eV": 0.49, "0 to 0.3 eV": 0.23, "0 to 1.5 eV": 0.22}, "shares_at_the_fermi_level_percent": {"Pd 4d": 45, "Si 3p": 20, "Ga 4p": 10, "Ga 4s": 7, "the rest": 18}, "states_at_the_fermi_level_per_eV_per_atom_of_its_element": {"Pd 4d": 0.18, "Ga 4s": 0.14, "Ga 4p": 0.2, "Si 3p": 0.4}}, "structure": {"cell": {"a": 3.936, "c": 6.736}, "sites": [["Pd", "1a", 0, 0, 0], ["Pd", "4i", 0, 0.5, 0.2878], ["Ga", "1c", 0.5, 0.5, 0], ["Si", "1b", 0, 0, 0.5]], "relaxed_in": "r²SCAN", "starting_structure": "a calculated one from the Alexandria database"}, "ground_state": {"method": "r²SCAN", "program": "our DFT code", "energy_above_hull_meV_per_atom": 35, "magnetic_order": "none"}, "notes_on_the_results": {"notes": ["Within 1.5 eV of the Fermi level the density of states, per eV and atom and averaged over about 0.1 eV, is highest (1.99) at the lower end of that range. Within 1.5 eV of the Fermi level it is lowest (0.12) at +0.75 eV."]}, "run_times": {"this_property": ["Our DFT code, r²SCAN single point with density of states (7 atoms, 486 k-points, 2,890-point k-mesh for the density of states): 35 s on 4 vCPUs (AMD EPYC)."]}}